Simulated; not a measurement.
{"formula": "ScNi2Ga", "space_group": "Fm-3m", "property": "orbital make-up of the electronic states", "method": {"name": "r²SCAN, with Löwdin's projections of the states", "program": "our DFT code", "known_error": "In our tests on 61 crystals, our DFT code and VASP agreed within 0.05 eV on a centre and 1 point on a share nine times in ten, but another choice of orbitals often changes a share by 10 to 60% of itself, and typically moves a centre by 0.1 eV, or by 0.3 for an early metal's d and 0.7 for a metal's p."}, "notes": ["Our DFT code projects the states on free atoms' orbitals, made orthogonal by Löwdin's method, and our own script averages over energy, so counts and shares are approximate.", "A shell's centre is the mean energy of the middle 80% of its filled states, over all its element's atoms, and its marks are the means around their 10% and 90% points. Its count includes its share of the bonds, so a formally empty shell has one too.", "Energies are from the Fermi level, and states are counted down to −12 eV, or −17 for Sc 3d, Ga 4s and Ga 4p. A shell may have gaps between its marks, so its centre is a mean and needn't be a level. Weight in a distant band can pull a mark far out, and the centre too.", "Densities of states are of both spins, and are converged to about 5%, except beside narrow peaks and in dips. Those at the Fermi level are averaged over about 0.1 eV, so beside a steep edge they take in its tail.", "The rest of the states lies in shells that aren't named, such as most elements' outer s, or in no orbital, as between the atoms. Most metals' empty p shells aren't projected on, so their neighbours' counts and shares take in part of that weight.", "The d shell of Sc is wide enough to take in part of the neighbours' states, so its weight in the filled states and at the Fermi level can be too high.", "The remaining notes are on the crystal's structure and ground state.", "A real form can lie above another if it is made at high pressure or temperature. DFT can also misrank two forms, as r²SCAN puts rutile above anatase, and hcp Co above bcc."], "structure": {"cell": {"a": 5.987}, "sites": [["Sc", "4a", 0, 0, 0], ["Ni", "8c", 0.25, 0.25, 0.25], ["Ga", "4b", 0.5, 0.5, 0.5]], "relaxed_in": "r²SCAN", "starting_structure": "a measured one from the Crystallography Open Database"}, "values": {"filled_shells": {"Sc 3d": {"electrons_per_atom": 2.0, "centre_eV": -2.57, "lower_mark_eV": -5.7, "upper_mark_eV": -0.5}, "Ni 3d": {"electrons_per_atom": 8.9, "centre_eV": -2.03, "lower_mark_eV": -3.2, "upper_mark_eV": -1.0}, "Ga 4s": {"electrons_per_atom": 1.2, "centre_eV": -7.34, "lower_mark_eV": -8.8, "upper_mark_eV": -3.4}, "Ga 4p": {"electrons_per_atom": 2.8, "centre_eV": -3.29, "lower_mark_eV": -5.4, "upper_mark_eV": -0.7}}, "states_at_the_fermi_level_per_eV_per_atom": 0.57, "mean_states_per_eV_per_atom_in_ranges_from_the_fermi_level": {"−1.5 to 0 eV": 0.78, "−0.3 to 0 eV": 0.69, "0 to 0.3 eV": 0.53, "0 to 1.5 eV": 0.43}, "shares_at_the_fermi_level_percent": {"Ni 3d": 52, "Sc 3d": 20, "Ga 4p": 18, "Ga 4s": 2, "the rest": 8}, "states_at_the_fermi_level_per_eV_per_atom_of_its_element": {"Sc 3d": 0.45, "Ni 3d": 0.6, "Ga 4s": 0.041, "Ga 4p": 0.41}}, "ground_state": {"method": "r²SCAN", "program": "our DFT code", "energy_above_hull_meV_per_atom": 26, "magnetic_order": "none"}, "notes_on_the_results": {"notes": ["Within 1.5 eV of the Fermi level the density of states, per eV and atom and averaged over about 0.1 eV, is highest (2.48) at the lower end of that range. Within 1.5 eV of the Fermi level it is lowest (0.13) at −0.75 eV.", "The remaining notes are on the crystal's structure and ground state.", "Another structure of this formula, one from OQMD in space group P6_3/mmc, lies 7 meV per atom below the crystal."]}, "run_times": {"this_property": ["Our DFT code, r²SCAN single point with density of states (4 atoms, 10×10×10 k-mesh, 19×19×19 k-mesh for the density of states): 11 s on 4 vCPUs (AMD EPYC)."]}}